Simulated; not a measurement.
{"formula": "GdIr2B2", "space_group": "Fddd", "property": "orbital make-up of the electronic states", "method": {"name": "r²SCAN, with Löwdin's projections of the states", "program": "our DFT code", "known_error": "In our tests on 61 crystals, our DFT code and VASP agreed within 0.05 eV on a centre and 1 point on a share nine times in ten, but another choice of orbitals often changes a share by 10 to 60% of itself, and typically moves a centre by 0.1 eV, or by 0.3 for an early metal's d and 0.7 for a metal's p."}, "notes": ["Our DFT code projects the states on free atoms' orbitals, made orthogonal by Löwdin's method, and our own script averages over energy, so counts and shares are approximate.", "A shell's centre is the mean energy of the middle 80% of its filled states, over all its element's atoms, and its marks are the means around their 10% and 90% points. Its count includes its share of the bonds, so a formally empty shell has one too.", "r²SCAN puts Gd's filled 4f states about 3 eV too high, and its empty ones too low.", "Energies are from the Fermi level, and states are counted down to −12 eV, or −17 for Gd 5d and B 2p. A shell may have gaps between its marks, so its centre is a mean and needn't be a level. Weight in a distant band can pull a mark far out, and the centre too.", "Densities of states are of both spins, and are converged to about 5%, except beside narrow peaks and in dips. Those at the Fermi level are averaged over about 0.1 eV, so beside a steep edge they take in its tail.", "The rest of the states lies in shells that aren't named, such as most elements' outer s, or in no orbital, as between the atoms. Most metals' empty p shells aren't projected on, so their neighbours' counts and shares take in part of that weight.", "The d shell of Gd is wide enough to take in part of the neighbours' states, so its weight in the filled states and at the Fermi level can be too high.", "These states are calculated without spin–orbit coupling, which would split Gd 4f and Ir 5d.", "The remaining notes are on the crystal's structure and ground state.", "r²SCAN can choose the wrong magnetic order in a metal."], "structure": {"origin_choice": 2, "cell": {"a": 5.892, "b": 9.313, "c": 10.707}, "sites": [["Gd", "8a", 0.125, 0.125, 0.125], ["Ir", "16g", 0.125, 0.125, 0.4964], ["B", "16f", 0.125, 0.4449, 0.125]], "relaxed_in": "r²SCAN", "starting_structure": "a measured one from the Crystallography Open Database"}, "values": {"filled_shells": {"Gd 5d": {"electrons_per_atom": 1.9, "centre_eV": -3.38, "lower_mark_eV": -8.3, "upper_mark_eV": -0.3}, "Gd 4f": {"electrons_per_atom": 7.1, "centre_eV": -5.7, "lower_mark_eV": -5.8, "upper_mark_eV": -5.5}, "Ir 5d": {"electrons_per_atom": 7.8, "centre_eV": -4.17, "lower_mark_eV": -7.3, "upper_mark_eV": -2.0}, "B 2p": {"electrons_per_atom": 2.5, "centre_eV": -4.6, "lower_mark_eV": -7.1, "upper_mark_eV": -1.5}}, "states_at_the_fermi_level_per_eV_per_atom": 0.44, "mean_states_per_eV_per_atom_in_ranges_from_the_fermi_level": {"−1.5 to 0 eV": 0.26, "−0.3 to 0 eV": 0.38, "0 to 0.3 eV": 0.4, "0 to 1.5 eV": 0.97}, "shares_at_the_fermi_level_percent": {"Gd 5d": 40, "Ir 5d": 28, "B 2p": 19, "Gd 4f": 2, "the rest": 11}, "states_at_the_fermi_level_per_eV_per_atom_of_its_element": {"Gd 5d": 0.88, "Gd 4f": 0.046, "Ir 5d": 0.31, "B 2p": 0.21}}, "ground_state": {"method": "r²SCAN", "program": "our DFT code", "energy_above_hull_meV_per_atom": 0, "magnetic_order": "ferromagnetic"}, "notes_on_the_results": {"notes": ["Within 1.5 eV of the Fermi level the density of states, per eV and atom and averaged over about 0.1 eV, is highest (4.82) at +1.45 eV. Within 1.5 eV of the Fermi level it is lowest (0.21) at −0.70 eV."]}, "run_times": {"this_property": ["Our DFT code, r²SCAN single point with density of states (10 atoms, 8×8×8 k-mesh, 15×15×15 k-mesh for the density of states, spin-polarised): 61 s on 16 vCPUs (AMD EPYC)."]}}